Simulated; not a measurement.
{"formula": "RbAgMoO4", "space_group": "P2_1/m", "property": "orbital make-up of the electronic states", "method": {"name": "r²SCAN, with Löwdin's projections of the states", "program": "our DFT code", "known_error": "In our tests on 61 crystals, our DFT code and VASP agreed within 0.05 eV on a centre and 1 point on a share nine times in ten, but another choice of orbitals often changes a share by 10 to 60% of itself, and typically moves a centre by 0.1 eV, or by 0.3 for an early metal's d and 0.7 for a metal's p."}, "notes": ["Our DFT code projects the states on free atoms' orbitals, made orthogonal by Löwdin's method, and our own script averages over energy, so counts and shares are approximate.", "A shell's centre is the mean energy of the middle 80% of its filled states, over all its element's atoms, and its marks are the means around their 10% and 90% points. Its count includes its share of the bonds, so a formally empty shell has one too.", "What a shell has below the lowest energy that is counted, as in the 2s bands of N, O and F, is left out, so its count can be short.", "Energies are from the valence-band top, and states are counted down to −12 eV, or −17 for Rb 4p. A shell may have gaps between its marks, so its centre is a mean and needn't be a level. Weight in a distant band can pull a mark far out, and the centre too.", "The shares of the highest filled and the lowest empty state are means over any states that are degenerate with them. Those within 0.3 eV can differ, since a flatter band nearby can outweigh that state.", "These states are calculated without spin–orbit coupling, which would split Rb 4p.", "The remaining notes are on the crystal's structure and ground state.", "r²SCAN puts Cu's and Ag's filled d levels too high, so such a compound's gap is typically 0.8 to 1.5 eV too narrow, and can close."], "caution": "Some of these results are doubtful; see the notes after them.", "structure": {"cell": {"a": 6.227, "b": 6.648, "c": 6.965, "beta": 110.16}, "sites": [["Rb", "2e", 0.2219, 0.25, 0.4994], ["Ag", "2e", 0.4402, 0.25, 0.0839], ["Mo", "2e", 0.8031, 0.25, 0.877], ["O", "2e", 0.0796, 0.25, 0.8572], ["O", "2e", 0.817, 0.25, 0.1371], ["O", "4f", 0.3511, 0.5369, 0.2514]], "relaxed_in": "r²SCAN", "starting_structure": "a calculated one from the Alexandria database"}, "values": {"filled_shells": {"Rb 4p": {"electrons_per_atom": 6.0, "centre_eV": -9.44, "lower_mark_eV": -9.5, "upper_mark_eV": -9.4}, "Ag 4d": {"electrons_per_atom": 9.8, "centre_eV": -1.63, "lower_mark_eV": -3.5, "upper_mark_eV": -0.4}, "Mo 4d": {"electrons_per_atom": 3.5, "centre_eV": -4.5, "lower_mark_eV": -5.1, "upper_mark_eV": -3.0}, "O 2p": {"electrons_per_atom": 4.8, "centre_eV": -2.85, "lower_mark_eV": -4.8, "upper_mark_eV": -0.9}}, "shares_within_0.3_eV_of_the_valence_band_top_percent": {"Ag 4d": 54, "O 2p": 40, "Mo 4d": 1, "the rest": 5}, "shares_within_0.3_eV_of_the_conduction_band_bottom_percent": {"Mo 4d": 35, "O 2p": 16, "Ag 4d": 1, "the rest": 48}, "shares_of_the_highest_filled_state_percent": {"Ag 4d": 48, "O 2p": 47, "the rest": 5}, "shares_of_the_lowest_empty_state_percent": {"Mo 4d": 24, "O 2p": 11, "Ag 4d": 1, "the rest": 64}}, "ground_state": {"method": "r²SCAN", "program": "our DFT code", "energy_above_hull_meV_per_atom": 33, "magnetic_order": "none"}, "notes_on_the_results": {"notes": ["The highest energy at which Rb 4p holds most of the states is −9.34 eV, and the next band begins 3.95 eV above that.", "The rest of the states lies in shells that aren't named, such as most elements' outer s, or in no orbital, as between the atoms. At the conduction-band bottom it is so large that the named shells are a poor description. Most metals' empty p shells aren't projected on, so their neighbours' counts and shares take in part of that weight."]}, "run_times": {"this_property": ["Our DFT code, r²SCAN single point with density of states (14 atoms, 80 k-points, 810-point k-mesh for the density of states): 31 s on 16 vCPUs (Intel Xeon)."]}}